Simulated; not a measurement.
{"formula": "NiTi4S8", "space_group": "R-3m", "property": "electric field gradients and quadrupole couplings", "method": {"name": "r²SCAN", "program": "our DFT code", "known_error": "In our tests on 74 crystals, none a known magnet or with a U, 83 quadrupole couplings lay typically 10% from the measured ones, but small ones can be far off, and in four salts with nearly degenerate d orbitals Fe's Mössbauer splittings were mostly 1.6 to 3 times too large."}, "notes": ["The gradients are for atoms at rest. Vzz is the tensor's principal value of largest size. A coupling is the size of eQVzz/h, for the isotope's tabulated quadrupole moment Q (Stone, IAEA, INDC(NDS)-0833, 2021). A site's number counts its element's sites in the structure's order.", "The gradient at Ni is less sure than the known error says. In our repeats of gradients over 0.3 × 10²¹ V/m² that passed our other checks, our DFT code's and VASP's sizes differed by over a quarter at 17 of 48 sites of Ni and 12 of 44 of Ir, against 4% of all others.", "The gradients are those of the magnetic state, whose order, uneven filling of the orbitals or slight distortion can give a site a gradient or an asymmetry that the structure's symmetry forbids. Where it makes a site's atoms differ, the largest is given. An NQR line leaves out the hyperfine field of that order, which would split it.", "The remaining notes are on the crystal's structure and ground state.", "Without a U, r²SCAN can turn an insulating sulfide or selenide with moments into a metal, as r²SCAN did GaV₄S₈ in our tests, though most such metals had no gap in HSE06 either.", "r²SCAN can give a metal moments that are too large, or that the real one lacks, and can choose the wrong order."], "caution": "Some of these results are doubtful; see the notes after them.", "values": {"sites": {"Ni": {"Vzz_1e21_V_per_m2": -3.01, "asymmetry": 0.0, "isotope": "61Ni", "quadrupole_coupling_size_MHz": 11.8, "highest_NQR_line_MHz": 5.9}, "Ti1": {"Vzz_1e21_V_per_m2": -1.75, "asymmetry": 0.0, "Vzz_axis": "along c", "isotope": "49Ti", "quadrupole_coupling_size_MHz": 10.4, "highest_NQR_line_MHz": 2.24}, "Ti2": {"Vzz_1e21_V_per_m2": -2.21, "asymmetry": 0.18, "Vzz_axis": "at 59° to its shortest bond (to S)", "isotope": "49Ti", "quadrupole_coupling_size_MHz": 13.2, "highest_NQR_line_MHz": 2.82}, "S1": {"Vzz_1e21_V_per_m2": -1.44, "asymmetry": 0.0, "isotope": "33S", "quadrupole_coupling_size_MHz": 2.41, "highest_NQR_line_MHz": 1.2}, "S2": {"Vzz_1e21_V_per_m2": 3.69, "asymmetry": 0.31, "isotope": "33S", "quadrupole_coupling_size_MHz": 6.2, "highest_NQR_line_MHz": 3.15}}}, "structure": {"cell": {"a": 6.831, "c": 17.797}, "sites": [["Ni", "3a", 0, 0, 0], ["Ti", "3b", 0, 0, 0.5], ["Ti", "9d", 0.5, 0, 0.5], ["S", "6c", 0, 0, 0.2456], ["S", "18h", 0.1642, 0.8358, 0.0854]], "relaxed_in": "r²SCAN", "starting_structure": "a calculated one from the Alexandria database"}, "ground_state": {"method": "r²SCAN", "program": "our DFT code", "energy_above_hull_meV_per_atom": 67, "magnetic_order": "ferrimagnetic", "kind_of_order_is_decided_in_this_method": false}, "notes_on_the_results": {"notes": ["At Ni, S1 and S2, a coarser mesh of k-points may change the gradient by up to a quarter, or by 0.04 × 10²¹ V/m² where it is small.", "The remaining notes are on the crystal's structure and ground state.", "The crystal lies 67 meV per atom above another structure of this formula, one from the Materials Project in space group C2/m.", "The magnetic order is undecided, since the lowest states are too close to rank with confidence."]}, "run_times": {"this_property": ["Our DFT code, r²SCAN single point with electric field gradients, 2 runs (13 atoms, spin-polarised): 53 s (432 k-points) and 74 s (1,024 k-points) on 16 vCPUs (Intel Xeon)."]}}